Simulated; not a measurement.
{"formula": "Er2MgSe4", "space_group": "Fd-3m", "property": "lattice thermal conductivity", "of": {"temperature_K": 300}, "method": {"name": "the phonons' Boltzmann equation with three-phonon, four-phonon and isotope scattering, and wave-like tunnelling between branches, on forces from r²SCAN+rVV10", "program": "Our DFT code, phono3py 4.13 and FourPhonon 1.3, with our own scripts for the force constants", "known_error": "In our test of r²SCAN near 300 K on 44 crystals that are bonded in three dimensions, it lay typically 13% above single crystals' measured values and 50% above polycrystals', and one in ten was off by a factor of 2."}, "notes": ["The crystal is taken as perfectly ordered, and any mixing of its elements on one kind of site, as in a solid solution, would usually lower the conductivity, and greatly if their masses differ widely.", "The conductivity is a mean over directions, for the perfect lattice as it is at 0 K, whether or not that survives to this temperature.", "The force constants were fitted to the forces in 44 randomly displaced supercells, with Born charges found by perturbation theory in our DFT code with r²SCAN.", "The strongest bonds set the cubic forces' share, which says little of a loosely held atom.", "The carriers' medians are weighted by the heat that each mode carries, and that of the free path needn't be the product of the other two. These medians follow whichever modes still carry the heat, so more scattering can raise them.", "Branches are counted from the lowest at each wavevector.", "The phonons' mesh has 729 wavevectors, and a listed mode's share of the heat is that of all its equivalent wavevectors together. The modes nearest Γ also stand for the longer waves that the mesh misses, so their shares, and those of the lowest frequencies, depend on the mesh.", "Tunnelling between branches is in the conductivity, and is left out of the shares of the heat and of the medians.", "The 4f levels of Er, which scatter phonons and hold heat in a real crystal, are left out.", "Wavevectors q are in the reciprocal axes of the conventional cell.", "Our tests of these vibrations against measurement had no crystal with a partly filled 4f shell in the core.", "The remaining notes are on the crystal's structure and ground state.", "Er is calculated as trivalent, with its 4f electrons held in the core, so their moment and levels are left out. Its PAW file is pslibrary's, regenerated with an added f projector that was set by agreement with VASP.", "The gap in r²SCAN+rVV10 is typically 20 to 30% too narrow, by our tests."], "caution": "The crystal's structure or ground state is in some doubt; see the notes after the results.", "structure": {"origin_choice": 2, "cell": {"a": 11.488}, "sites": [["Er", "16c", 0, 0, 0], ["Mg", "8b", 0.375, 0.375, 0.375], ["Se", "32e", 0.2452, 0.2452, 0.2452]], "relaxed_in": "r²SCAN+rVV10", "starting_structure": "a calculated one from the Materials Project"}, "values": {"conductivity_W_per_m_K": 5.3, "isotopically_pure_conductivity_W_per_m_K": 5.3, "conductivity_in_100_nm_grains_W_per_m_K": 2.5, "frequency_below_which_heat_is_carried_in_100_nm_grains_cm-1": {"50%": 44, "90%": 118}, "percent_of_heat_by_the_lowest_three_branches_in_100_nm_grains": 52, "lattice_thermal_diffusivity_mm2_per_s": 3.6, "isochoric_heat_capacity_MJ_per_m3_K": 1.46, "heat_carriers": {"median_free_path_nm": 110, "median_speed_km_per_s": 1.8, "median_lifetime_ps": 43, "percent_of_heat_capacity_that_carries_half_the_heat": 0.72}, "frequency_below_which_heat_is_carried_cm-1": {"50%": 29, "90%": 75}, "percent_of_heat_by_frequency_cm-1": {"0 to 20": 20, "20 to 40": 46, "40 to 60": 16, "60 to 80": 8, "80 to 100": 2, "100 to 120": 2, "over 120": 5}, "percent_of_heat_by_branch": {"1": 21, "2": 29, "3": 21, "4": 3, "5": 2, "6": 9, "7 to 42": 16}, "modes_that_carry_the_most_heat": [{"branch": 3, "at": "q = (1/9, 1/9, 1/9)", "equivalent_wavevectors": 8, "frequency_cm-1": 23, "speed_km_per_s": 4.0, "lifetime_ps": 160, "percent_of_heat": 10.9}, {"branch": 3, "at": "q = (2/9, 0, 0)", "equivalent_wavevectors": 6, "frequency_cm-1": 23, "speed_km_per_s": 3.5, "lifetime_ps": 120, "percent_of_heat": 4.4}, {"branch": 2, "at": "q = (1/9, 1/9, 1/9)", "equivalent_wavevectors": 8, "frequency_cm-1": 10, "speed_km_per_s": 1.7, "lifetime_ps": 320, "percent_of_heat": 4.0}, {"branch": 1, "at": "q = (1/9, 1/9, 1/9)", "equivalent_wavevectors": 8, "frequency_cm-1": 10, "speed_km_per_s": 1.7, "lifetime_ps": 320, "percent_of_heat": 4.0}, {"branch": 2, "at": "q = (2/9, 0, 0)", "equivalent_wavevectors": 6, "frequency_cm-1": 14, "speed_km_per_s": 2.1, "lifetime_ps": 240, "percent_of_heat": 3.1}, {"branch": 1, "at": "q = (2/9, 0, 0)", "equivalent_wavevectors": 6, "frequency_cm-1": 14, "speed_km_per_s": 2.1, "lifetime_ps": 240, "percent_of_heat": 3.1}, {"branch": 2, "at": "q = (2/9, 2/9, 0)", "equivalent_wavevectors": 12, "frequency_cm-1": 20, "speed_km_per_s": 2.1, "lifetime_ps": 140, "percent_of_heat": 3.0}, {"branch": 2, "at": "q = (1/3, 1/9, 1/9)", "equivalent_wavevectors": 24, "frequency_cm-1": 21, "speed_km_per_s": 1.8, "lifetime_ps": 100, "percent_of_heat": 3.0}], "heat_capacity_weighted_anharmonic_linewidth_percent_of_frequency": 1.2, "cubic_forces_at_classical_thermal_displacements_percent_of_harmonic": 20, "four_phonon_percent_of_heat_carrying_phonons_scattering": 11, "tunnelling_percent_of_conductivity": 4}, "ground_state": {"method": "r²SCAN+rVV10", "program": "our DFT code", "energy_above_hull_meV_per_atom": 4, "magnetic_order_without_4f_moments": "none"}, "notes_on_the_results": {"notes": ["The conductivity would be 13% higher without four-phonon scattering, and unchanged in the relaxation-time approximation.", "Our own correction for the longest sound waves, which phono3py's mesh samples poorly, gives 14% of the conductivity.", "The grains' walls are taken to scatter every phonon. The conductivity in grains includes 0.16 W/(m K) of tunnelling, which was calculated again with the walls' scattering added to the modes' widths.", "Tunnelling isn't calculated again for the mean values without four-phonon scattering and with one isotope of each element, but is held at 0.19 W/(m K).", "By the fitted force constants, the lowest optical mode at Γ is 42 cm⁻¹, with 67% of its kinetic energy on Er and 33% on Se; and the lowest mode of the waves that double the cell, at L, is 32 cm⁻¹, moving the atoms mostly across the wavevector, with 55% of its kinetic energy on Er and 43% on Se. Under 40 cm⁻¹ the fit can be off by tens of cm⁻¹, and can hide a weak instability. A mode can be low because its atoms are heavy, so these shares needn't show which atom is held most loosely.", "A separate calculation of its harmonic spectrum, by frozen waves, found no imaginary mode at its own wavevectors.", "The remaining notes are on the crystal's structure and ground state.", "Learned potentials relaxed some other structures of this formula and put them higher, and DFT didn't calculate them, so one may still be lower."]}, "run_times": {"this_property": ["Drawing of randomly displaced supercells: 1 s on 4 vCPUs (AMD EPYC).", "Our DFT code, r²SCAN+rVV10 single point, 48 runs: from 8 s (42 atoms, 4 k-points) to 56 s (70 atoms, 12 k-points) on 16 vCPUs (AMD EPYC), summing to 18 min.", "Our DFT code, r²SCAN DFPT permittivity and Born charges with their ground state (14 atoms, 4×4×4 k-mesh, 6×6×6 k-mesh for the field's response in a reduced basis): 3.5 min on 16 vCPUs (AMD EPYC).", "phono3py and FourPhonon, phonon Boltzmann transport with three-phonon scattering and randomly sampled four-phonon processes, after a fit of force constants to given forces (14 atoms, 729 three-phonon q-points): 95 s on 16 vCPUs (AMD EPYC).", "Together these used 6.1 vCPU-hours."]}}